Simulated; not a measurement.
{"material": "amorphous SiO₂/largely crystalline HfO₂ with an oxide layer of 75% Li and 25% Ga", "family": "dipole layers between amorphous silica and largely crystalline hafnia", "design": {"dopant": "Li", "codopant": "Ga", "share": 25}, "added_cations_1e14_per_cm2": {"Ga": 1.81, "Li": 5.44}, "method": "Learned potentials made this structure. NEP89 quenched the two films, and PET-MAD relaxed them, and then, with every mass set to 25 u, melted the middle of the stack at 5000 K, held it at 3200 K for 4.5 ps, cooled it to 1400 K in 9 ps and then to 100 K, and relaxed it. r²SCAN at 500 eV (PAW, Γ point, dipole correction) then relaxed it for up to 12 steps, towards 0.12 eV/Å. Atoms tagged 0 stayed where the potentials put them, and those tagged 2 moved as one body. The undoped stacks' and crystalline oxides' values were calculated beforehand in the DFT code, with the same PAW files. A threshold shift is the vacuum step of a blank, which is the same stack with a layer of HfO₂, less this stack's.", "check_against_measurements": "This method missed its check: for six elements, differences between mean shifts were 0.32 V off, where 0.25 was allowed and predicting no change gives 0.44. That supports a large change's direction, and not its size. The other quantities are unchecked. No measured shift was compared for Ga. No measured shift was compared for Li.", "limits": "There is no silicon channel, gate metal or fixed charge, and the layer was put at the interface by hand. The potentials have no explicit long-range electrostatics. PET-MAD's energies favour large dipoles more than r²SCAN's do, so it probably exaggerates differences between layers. The slab's free faces can set its gap. The melt's height is fixed by an assumed volume for each oxide, which the added thickness mostly repeats.", "note": "This is one small glass. Its step scatters from glass to glass by 0.6 to 1.2 V, depending on the layer, so only the mean of many is a prediction. A state's shares are as the DFT code divides it among the atoms, and another division would give other shares.", "zero_of_the_shifts": "The blank only adds HfO₂ to HfO₂, which should shift nothing, yet its vacuum step lies 0.26 ± 0.05 V from that of the stack with no layer, for an unknown cause. So the zero of these shifts is unsure by about that much, and those from the blank were mostly more negative than the measured ones.", "threshold_shift_of_all_cells_V": {"mean": -0.715, "standard_error": 0.075, "cells": 126, "mean_from_the_stack_with_no_layer": -0.449}, "r2SCAN": {"vacuum_step_hafnia_less_silica_eV": -1.657, "slab_gap_eV": 4.105, "highest_filled_state_shares": {"Si": 0.03, "O": 0.94, "Hf": 0.02, "Li": 0.0, "Ga": 0.01}, "lowest_empty_state_shares": {"Si": 0.0, "O": 0.4, "Hf": 0.6, "Li": 0.0, "Ga": 0.0}, "threshold_shift_V": -0.745, "largest_force_left_eV_per_angstrom": 0.094, "dopants": {"Ga": {"effective_coordination_number": 4.39, "oxygen_bond_angstrom": 1.876, "share_of_its_oxygens_on_Si": 0.67, "share_of_its_oxygens_on_Hf": 0.33}, "Li": {"effective_coordination_number": 3.04, "oxygen_bond_angstrom": 2.006, "share_of_its_oxygens_on_Si": 0.56, "share_of_its_oxygens_on_Hf": 0.5}}, "Si_O_Si_bridges": 41, "oxygens_on_one_Si": 14, "O_O_bonds": 0}, "structure_from_the_learned_potentials": {"cell_angstrom": [10.5, 10.5, 28.0], "elements": "Si O O O O O Si Si Si O O Si O O O O Si O Si O O Si Si O O O Si O O Si O O Si Si O Si O Si O O Si Si Si O O O O O Si O O O O O O O O O Si O O O Si O Si O Si O O O Si O Hf Hf Hf O O O O O O O O O O O O Hf Hf Hf O O Hf Hf Hf O Hf Hf O Hf Hf O O O O O Hf O O O Hf Hf O Hf O O O Hf O Hf O O O O O O O O Hf O O O O O O Hf Hf Hf O Hf O O O O O O Li O O Li O Li Li Ga O Li Li Ga", "tags": "11100010111010010101100000010100011110001100100101010010101101101001010122221122211221111112112221212121112211112111221221111222221221212221112211111111111111", "positions_angstrom": [[9.762, 6.334, 11.017], [9.029, 5.294, 10.001], [3.414, 7.498, 10.056], [1.648, 9.165, 5.774], [3.771, 7.743, 5.396], [7.476, 1.032, 6.037], [0.753, 8.969, 15.664], [8.667, 5.42, 8.45], [6.421, 4.026, 12.797], [3.544, 3.032, 11.05], [6.079, 3.316, 11.363], [5.131, 8.196, 6.183], [8.748, 10.109, 12.053], [7.151, 5.95, 8.331], [3.136, 3.356, 7.34], [8.805, 7.658, 11.166], [9.757, 3.975, 6.428], [10.076, 5.538, 12.346], [4.71, 3.02, 7.312], [5.575, 3.313, 14.043], [1.785, 4.215, 9.602], [0.182, 9.459, 6.39], [2.316, 7.725, 6.093], [6.136, 0.165, 8.06], [9.752, 8.157, 6.053], [8.655, 4.036, 7.617], [6.038, 0.501, 6.5], [2.051, 8.282, 12.04], [9.465, 2.635, 5.623], [2.241, 4.021, 11.183], [4.958, 1.707, 6.374], [1.26, 6.576, 5.674], [10.224, 6.617, 6.238], [2.131, 7.065, 11.032], [0.942, 10.233, 16.697], [4.969, 2.543, 10.463], [10.038, 3.554, 14.697], [5.891, 5.716, 7.342], [1.317, 1.88, 8.641], [0.708, 3.971, 7.145], [6.442, 0.169, 9.707], [5.219, 6.368, 13.976], [0.189, 0.71, 8.8], [9.818, 6.382, 7.81], [7.778, 1.027, 10.066], [0.458, 9.828, 7.966], [9.933, 0.17, 5.674], [5.206, 0.909, 10.512], [9.016, 1.282, 6.391], [1.27, 3.495, 12.33], [6.062, 6.858, 6.168], [10.379, 0.356, 10.33], [9.345, 1.273, 8.011], [4.539, 5.926, 8.233], [2.61, 5.594, 11.64], [2.402, 7.455, 7.703], [9.377, 2.215, 11.898], [9.585, 5.311, 5.5], [4.37, 3.831, 15.034], [3.996, 5.341, 14.409], [4.741, 8.423, 7.754], [4.518, 7.833, 13.776], [9.012, 0.925, 11.124], [5.104, 2.772, 8.856], [7.801, 8.801, 11.734], [5.697, 9.625, 5.677], [1.774, 3.389, 8.21], [0.66, 6.901, 10.351], [5.662, 4.224, 6.742], [7.227, 8.4, 13.182], [3.788, 7.325, 8.51], [6.706, 9.244, 10.541], [4.396, 4.485, 22.164], [7.896, 9.738, 22.182], [6.145, 1.821, 21.067], [7.896, 0.706, 20.79], [2.574, 7.305, 18.96], [6.026, 9.744, 18.692], [6.147, 8.443, 22.551], [4.397, 3.232, 20.579], [7.899, 8.487, 20.596], [0.81, 7.78, 16.853], [4.506, 1.769, 17.106], [6.143, 5.633, 22.596], [6.142, 0.387, 22.603], [2.64, 9.871, 18.581], [6.201, 1.937, 18.924], [2.148, 6.126, 17.217], [4.26, 8.556, 18.439], [6.516, 5.83, 17.165], [6.028, 7.202, 18.722], [4.396, 0.705, 20.782], [9.939, 5.176, 15.806], [1.016, 3.362, 18.492], [4.395, 9.74, 22.179], [0.895, 0.706, 20.782], [0.895, 4.487, 22.169], [7.836, 3.106, 18.366], [4.398, 8.485, 20.595], [6.153, 0.529, 17.191], [7.894, 4.485, 22.167], [8.123, 4.508, 16.874], [2.646, 0.389, 22.6], [6.237, 4.476, 18.691], [7.713, 1.789, 16.824], [2.853, 4.515, 18.22], [2.647, 7.075, 21.076], [9.642, 3.193, 22.542], [9.682, 2.407, 18.871], [5.051, 4.301, 16.497], [4.541, 3.351, 18.4], [0.61, 8.906, 18.587], [9.649, 8.446, 22.552], [8.042, 8.086, 15.024], [9.832, 9.065, 14.95], [4.31, 9.845, 16.51], [7.896, 5.961, 20.784], [9.645, 1.824, 21.071], [6.26, 6.588, 15.223], [9.647, 7.076, 21.077], [2.647, 5.634, 22.597], [2.082, 8.888, 14.775], [7.29, 9.509, 16.421], [9.664, 7.513, 19.043], [2.704, 2.059, 18.933], [2.647, 3.194, 22.534], [0.891, 3.233, 20.585], [9.647, 0.389, 22.604], [2.646, 1.822, 21.065], [7.895, 3.234, 20.582], [5.923, 5.614, 12.726], [9.645, 5.634, 22.597], [0.897, 5.958, 20.783], [9.42, 9.956, 18.4], [0.896, 8.484, 20.595], [7.904, 8.6, 18.415], [0.896, 9.74, 22.178], [6.146, 7.076, 21.075], [6.144, 3.191, 22.536], [2.66, 0.888, 17.209], [3.867, 7.269, 16.76], [0.333, 5.074, 17.749], [4.397, 5.958, 20.778], [2.646, 8.446, 22.549], [3.135, 2.872, 15.13], [8.043, 7.167, 17.009], [2.089, 5.417, 13.646], [1.429, 5.559, 15.45], [1.137, 2.224, 16.9], [1.338, 2.93, 15.006], [7.918, 3.892, 13.275], [9.771, 0.938, 17.207], [8.055, 3.007, 15.011], [9.827, 3.752, 12.786], [9.099, 6.478, 14.71], [3.839, 8.687, 12.207], [0.483, 9.27, 11.703], [3.762, 8.488, 15.326]]}, "structure_after_r2SCAN": {"cell_angstrom": [10.5, 10.5, 28.0], "elements": "Si O O O O O Si Si Si O O Si O O O O Si O Si O O Si Si O O O Si O O Si O O Si Si O Si O Si O O Si Si Si O O O O O Si O O O O O O O O O Si O O O Si O Si O Si O O O Si O Hf Hf Hf O O O O O O O O O O O O Hf Hf Hf O O Hf Hf Hf O Hf Hf O Hf Hf O O O O O Hf O O O Hf Hf O Hf O O O Hf O Hf O O O O O O O O Hf O O O O O O Hf Hf Hf O Hf O O O O O O Li O O Li O Li Li Ga O Li Li Ga", "tags": "11100010111010010101100000010100011110001100100101010010101101101001010122221122211221111112112221212121112211112111221221111222221221212221112211111111111111", "positions_angstrom": [[9.815, 6.388, 10.937], [9.01, 5.318, 10.011], [3.416, 7.555, 10.054], [1.648, 9.165, 5.774], [3.771, 7.743, 5.396], [7.476, 1.032, 6.037], [0.685, 9.149, 15.429], [8.667, 5.42, 8.45], [6.411, 4.194, 12.628], [3.537, 3.02, 11.052], [6.08, 3.387, 11.254], [5.131, 8.196, 6.183], [8.692, 10.159, 12.003], [7.151, 5.95, 8.331], [3.136, 3.356, 7.34], [8.913, 7.752, 11.1], [9.757, 3.975, 6.428], [10.194, 5.63, 12.275], [4.71, 3.02, 7.312], [5.587, 3.503, 13.892], [1.787, 4.219, 9.586], [0.182, 9.459, 6.39], [2.316, 7.725, 6.093], [6.136, 0.165, 8.06], [9.752, 8.157, 6.053], [8.655, 4.036, 7.617], [6.038, 0.501, 6.5], [1.924, 8.252, 11.984], [9.465, 2.635, 5.623], [2.246, 4.027, 11.156], [4.958, 1.707, 6.374], [1.26, 6.576, 5.674], [10.224, 6.617, 6.238], [2.098, 7.064, 10.958], [0.783, 10.396, 16.491], [4.96, 2.548, 10.449], [9.967, 3.643, 14.556], [5.891, 5.716, 7.342], [1.317, 1.88, 8.641], [0.708, 3.971, 7.145], [6.445, 0.21, 9.678], [5.159, 6.53, 13.734], [0.189, 0.71, 8.8], [9.818, 6.382, 7.81], [7.753, 1.105, 10.039], [0.458, 9.828, 7.966], [9.933, 0.17, 5.674], [5.208, 0.914, 10.523], [9.016, 1.282, 6.391], [1.25, 3.508, 12.285], [6.062, 6.858, 6.168], [10.356, 0.386, 10.329], [9.345, 1.273, 8.011], [4.539, 5.926, 8.233], [2.608, 5.606, 11.562], [2.402, 7.455, 7.703], [9.35, 2.257, 11.879], [9.585, 5.311, 5.5], [4.309, 4.002, 14.798], [3.938, 5.502, 14.165], [4.741, 8.423, 7.754], [4.444, 7.985, 13.519], [8.987, 0.977, 11.089], [5.104, 2.772, 8.856], [7.805, 8.832, 11.611], [5.697, 9.625, 5.677], [1.774, 3.389, 8.21], [0.69, 6.863, 10.179], [5.662, 4.224, 6.742], [7.141, 8.417, 13.002], [3.788, 7.325, 8.51], [6.749, 9.251, 10.403], [4.306, 4.59, 21.895], [7.806, 9.843, 21.913], [6.056, 1.926, 20.798], [7.806, 0.811, 20.521], [2.486, 7.423, 18.704], [5.942, 9.864, 18.448], [6.058, 8.549, 22.282], [4.307, 3.338, 20.31], [7.81, 8.592, 20.328], [0.762, 7.934, 16.584], [4.419, 1.901, 16.845], [6.054, 5.738, 22.328], [6.053, 0.492, 22.334], [2.56, 9.982, 18.29], [6.118, 2.043, 18.659], [2.073, 6.244, 16.982], [4.177, 8.676, 18.172], [6.437, 5.947, 16.932], [5.925, 7.31, 18.468], [4.306, 0.81, 20.513], [9.869, 5.295, 15.597], [0.942, 3.472, 18.22], [4.306, 9.845, 21.91], [0.806, 0.812, 20.514], [0.806, 4.592, 21.9], [7.751, 3.215, 18.099], [4.309, 8.59, 20.327], [6.065, 0.645, 16.943], [7.805, 4.59, 21.899], [8.044, 4.63, 16.636], [2.556, 0.495, 22.331], [6.158, 4.583, 18.448], [7.62, 1.918, 16.555], [2.77, 4.63, 17.991], [2.558, 7.18, 20.807], [9.553, 3.298, 22.274], [9.603, 2.518, 18.59], [4.937, 4.469, 16.28], [4.455, 3.473, 18.14], [0.52, 9.038, 18.331], [9.559, 8.551, 22.284], [7.991, 8.194, 14.829], [9.786, 9.177, 14.664], [4.287, 9.964, 16.262], [7.807, 6.066, 20.515], [9.556, 1.929, 20.802], [6.173, 6.735, 15.004], [9.558, 7.182, 20.808], [2.558, 5.739, 22.328], [2.044, 9.205, 14.576], [7.25, 9.637, 16.203], [9.589, 7.631, 18.772], [2.606, 2.152, 18.67], [2.558, 3.299, 22.266], [0.802, 3.338, 20.316], [9.557, 0.494, 22.335], [2.556, 1.928, 20.797], [7.806, 3.339, 20.313], [5.882, 5.761, 12.5], [9.556, 5.739, 22.328], [0.808, 6.063, 20.514], [9.321, 10.084, 18.187], [0.807, 8.589, 20.326], [7.823, 8.729, 18.169], [0.806, 9.845, 21.909], [6.057, 7.181, 20.807], [6.055, 3.297, 22.267], [2.577, 1.017, 16.931], [3.761, 7.409, 16.492], [0.263, 5.205, 17.522], [4.308, 6.064, 20.51], [2.556, 8.551, 22.28], [3.101, 3.012, 14.847], [7.966, 7.281, 16.781], [1.965, 5.569, 13.462], [1.346, 5.706, 15.22], [1.107, 2.383, 16.607], [1.3, 3.021, 14.656], [7.916, 4.094, 13.077], [9.65, 1.064, 16.953], [7.977, 3.128, 14.827], [9.802, 3.848, 12.662], [9.026, 6.595, 14.499], [3.696, 8.817, 11.968], [0.327, 9.257, 11.838], [3.692, 8.635, 15.07]]}, "run_times": ["melt and quench of 2 cells with the learned potential PET-MAD, 64 runs (158 atoms): 2,067 to 6,569 s each on 4 vCPUs (AMD EPYC, Intel Xeon).", "r²SCAN relaxation, 126 runs (158 atoms): 96 to 869 s each on 16 vCPUs (AMD EPYC, Intel Xeon).", "HSE06 single point, 4 runs (158 atoms): 362 to 880 s each on 16 vCPUs (AMD EPYC, Intel Xeon)."]}